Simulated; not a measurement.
{"formula": "C16H12FNO5S", "space_group": "P-1", "property": "orbital make-up of the electronic states", "method": {"name": "r²SCAN+rVV10, with Löwdin's projections of the states", "program": "our DFT code", "known_error": "In our tests on 61 crystals, our DFT code and VASP agreed within 0.05 eV on a centre and 1 point on a share nine times in ten, but another choice of orbitals often changes a share by 10 to 60% of itself, and typically moves a centre by 0.1 eV, or by 0.3 for an early metal's d and 0.7 for a metal's p."}, "notes": ["Our DFT code projects the states on free atoms' orbitals, made orthogonal by Löwdin's method, and our own script averages over energy, so counts and shares are approximate.", "A shell's centre is the mean energy of the middle 80% of its filled states, over all its element's atoms, and its marks are the means around their 10% and 90% points. Its count includes its share of the bonds, so a formally empty shell has one too.", "Energies are from the valence-band top, and states are counted down to −12 eV. A shell may have gaps between its marks, so its centre is a mean and needn't be a level. Weight in a distant band can pull a mark far out, and the centre too.", "The shares of the highest filled and the lowest empty state are means over any states that are degenerate with them. Those within 0.3 eV can differ, since a flatter band nearby can outweigh that state.", "The rest of the states lies in shells that aren't named, such as most elements' outer s, or in no orbital, as between the atoms.", "The remaining notes are on the crystal's structure and ground state.", "In a crystal of molecules, the gap in r²SCAN+rVV10 was typically 35 to 45% narrower than by G₀W₀ in our tests."], "caution": "Some of these results are doubtful; see the notes after them.", "values": {"filled_shells": {"C 2p": {"electrons_per_atom": 2.7, "centre_eV": -4.66, "lower_mark_eV": -9.3, "upper_mark_eV": -0.8}, "H 1s": {"electrons_per_atom": 0.7, "centre_eV": -5.24, "lower_mark_eV": -9.3, "upper_mark_eV": -2.9}, "O 2p": {"electrons_per_atom": 4.6, "centre_eV": -3.98, "lower_mark_eV": -8.1, "upper_mark_eV": -1.5}, "N 2p": {"electrons_per_atom": 3.5, "centre_eV": -2.94, "lower_mark_eV": -4.0, "upper_mark_eV": -1.5}, "S 3p": {"electrons_per_atom": 1.5, "centre_eV": -7.05, "lower_mark_eV": -10.3, "upper_mark_eV": -3.6}, "F 2p": {"electrons_per_atom": 5.2, "centre_eV": -5.55, "lower_mark_eV": -8.6, "upper_mark_eV": -2.7}}, "shares_within_0.3_eV_of_the_valence_band_top_percent": {"C 2p": 81, "O 2p": 8, "F 2p": 7, "H 1s": 1, "S 3p": 1, "the rest": 2}, "shares_within_0.3_eV_of_the_conduction_band_bottom_percent": {"C 2p": 78, "N 2p": 16, "O 2p": 1, "H 1s": 1, "the rest": 5}, "shares_of_the_highest_filled_state_percent": {"C 2p": 80, "O 2p": 8, "F 2p": 7, "H 1s": 2, "S 3p": 1, "N 2p": 1, "the rest": 2}, "shares_of_the_lowest_empty_state_percent": {"C 2p": 79, "N 2p": 13, "O 2p": 1, "H 1s": 1, "the rest": 5}}, "structure": {"cell": {"a": 7.941, "b": 8.875, "c": 11.246, "alpha": 91.39, "beta": 71.61, "gamma": 80.84}, "sites": [["C", "2i", 0.0593, 0.2587, 0.3914], ["C", "2i", -0.0232, 0.3565, 0.862], ["C", "2i", 0.0452, 0.4383, 0.7577], ["C", "2i", 0.194, 0.6873, 0.1155], ["C", "2i", 0.1636, 0.1192, 0.4246], ["C", "2i", 0.0784, 0.3195, 0.9421], ["C", "2i", 0.2045, 0.9809, 0.3517], ["C", "2i", 0.2117, 0.1256, 0.5334], ["C", "2i", 0.2104, 0.4844, 0.7328], ["C", "2i", 0.2888, 0.8493, 0.3884], ["C", "2i", 0.244, 0.3657, 0.9175], ["C", "2i", 0.2572, 0.9507, 0.7839], ["C", "2i", 0.2931, 0.9948, 0.5712], ["C", "2i", 0.3303, 0.8574, 0.4984], ["C", "2i", 0.3088, 0.4486, 0.8143], ["C", "2i", 0.3473, 0.9627, 0.8807], ["H", "2i", 0.0047, 0.7704, 0.6769], ["H", "2i", 0.0416, 0.6777, 0.5256], ["H", "2i", 0.0251, 0.2564, 0.023], ["H", "2i", 0.168, 0.9751, 0.2668], ["H", "2i", 0.1871, 0.2324, 0.5893], ["H", "2i", 0.2634, 0.5429, 0.6493], ["H", "2i", 0.3223, 0.7408, 0.3329], ["H", "2i", 0.2466, -0.0182, 0.9737], ["H", "2i", 0.3236, 0.3377, 0.9788], ["H", "2i", 0.4354, 0.8532, 0.8767], ["H", "2i", 0.4381, 0.4847, 0.7964], ["H", "2i", 0.5707, -0.0521, 0.1368], ["O", "2i", -0.0473, 0.4561, 0.6711], ["O", "2i", 0.1211, 0.8995, 0.796], ["O", "2i", 0.2982, 0.3449, 0.1935], ["O", "2i", 0.2868, 0.4423, 0.4054], ["O", "2i", 0.3512, 1.0046, 0.6746], ["N", "2i", 0.3332, 0.7229, 0.0981], ["S", "2i", 0.1983, 0.3933, 0.3224], ["F", "2i", 0.4104, 0.7316, 0.5362]], "relaxed_in": "r²SCAN+rVV10", "starting_structure": "a measured one from the Crystallography Open Database"}, "ground_state": {"method": "r²SCAN+rVV10", "program": "our DFT code", "energy_above_hull_meV_per_atom": 297, "magnetic_order": "none"}, "notes_on_the_results": {"notes": ["What a shell has below the lowest energy that is counted, as in the 2s bands of N, O and F, is left out, so its count can be short. That limit may run through a band here, so the marks and centres of S 3p may depend on it.", "The remaining notes are on the crystal's structure and ground state.", "The crystal's relaxation moved far from the starting structure.", "Its volume ends 5% smaller than in the measured structure from which it began. The calculation leaves out thermal and zero-point expansion."]}, "run_times": {"this_property": ["Our DFT code, r²SCAN+rVV10 single point with density of states (72 atoms, 36 k-points, 336-point k-mesh for the density of states): 3.3 min on 16 vCPUs (AMD EPYC)."]}}